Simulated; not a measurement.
{"material": "NiAl(110) on TaB(101) (CrB structure)", "family": "metal films on borides", "design": {"metal": "NiAl(110)", "substrate": "TaB(101)"}, "interface": "NiAl(110) on TaB(101) (CrB structure)", "metal_structure": "caesium chloride", "model": "A clean film on a clean face, at 0 K. It is strained to a common cell with at least six of its atoms to a layer, and never to a smaller one or a multiple of that, even where the two lattices match, so it usually meets the face at many different sites. The work of adhesion is the work to part them, or twice the metal's surface energy if that is less. The contact angle follows from it by the Young–Dupré equation.", "method": "r²SCAN+rVV10 with PAW at 450 eV, in the DFT code. The learned potential PET-MAD searched for the face's reconstruction and the film's placing, and DFT relaxed the lowest that it found, with the ceramic's lower half held and the film's outer layers rigid. There is no dipole correction. Each material's crystal and surface energy, and an insulator's band edges, were calculated once beforehand, and aren't among this design's timed runs.", "check_against_measurements": {"summary": "The work of adhesion was compared with published wetting, mostly read at second hand (Samsonov 1973, Passerone 2006 and 2007, and others). Nearly all is of liquid drops, whose works were divided by 0.78, the median ratio of the liquids' measured tensions to the calculated surface energies. On 18 pairs, changes were 1.21 J/m² off, against 1.36 for predicting none. All 18 were calculated to wet fully, though 13 were measured at over 90°, perhaps on oxidised faces. Each value is then twice the metal's surface energy, whatever the substrate. With one disputed pair, Cu on TiB₂, the method is no better than predicting no change. The height is unchecked. Those pairs are all on TiB₂, ZrB₂ and HfB₂, so the other borides are unchecked, as are films of Sb, Bi and compounds.", "properties": {"work of adhesion": {"bar": "missed, with an error in a change of 1.21 J/m² where at most 0.45 was allowed, and 55% of signs right where 80% were needed", "least_change_taken_as_resolved": "1.3 J/m²"}}}, "warnings": ["The film is perfectly ordered, and none of its elements is let gather at a face. Its contact angle is only formal."], "caution": "Some of these results are doubtful; see the notes after them.", "work_of_adhesion_J_per_m2": 3.57, "work_to_part_J_per_m2": 3.57, "work_to_part_before_sides_relax_J_per_m2": 4.98, "work_to_part_by_PET_MAD_J_per_m2": 3.16, "given_back_as_sides_relax_J_per_m2": {"film": 1.23, "ceramic": 0.18}, "contact_angle_degrees": 38, "metal_surface_energy_J_per_m2": 2.0, "ceramic_surface_energy_mean_of_both_faces_J_per_m2": 3.74, "first_layer_above_highest_ceramic_atom_angstrom": 1.65, "first_layer_to_nearest_ceramic_atom": {"Al–Ta": {"least_angstrom": 2.58, "mean_angstrom": 2.77, "film_atoms": 7, "film_atoms_near_the_least": 6, "near_means_within_angstrom": 0.35}, "Al–B": {"least_angstrom": 2.22, "mean_angstrom": 2.5, "film_atoms": 7, "film_atoms_near_the_least": 5, "near_means_within_angstrom": 0.35}, "Ni–Ta": {"least_angstrom": 2.51, "mean_angstrom": 2.66, "film_atoms": 7, "film_atoms_near_the_least": 6, "near_means_within_angstrom": 0.35}, "Ni–B": {"least_angstrom": 2.04, "mean_angstrom": 2.35, "film_atoms": 7, "film_atoms_near_the_least": 5, "near_means_within_angstrom": 0.35}}, "in_the_top_angstrom_of_a_cell_of_the_bare_face": "4 B and 2 Ta", "area_angstrom2": 78.7, "film_principal_strains": [0.0449, -0.0677], "angle_as_laid_between_film_shortest_in_plane_bond_and_face_shortest_repeat_degrees": 32.5, "k_mesh": [3, 3, 1], "crystals": ["TaB is indexed in Cmcm, with a = 3.272 Å, b = 8.666 Å, c = 3.150 Å, as DFT relaxed it. It started from the Crystallography Open Database's entry 2310099, which PET-MAD relaxed first.", "NiAl is indexed in Pm-3m, with a = 2.857 Å, as DFT relaxed it. It started from the Crystallography Open Database's entry 9008802, which PET-MAD relaxed first."], "structure_relaxed_by_PET_MAD": {"cell_angstrom": [[0.0, 8.666, 0.0], [-9.084, 0.0, 0.0], [0.0, 0.0, 27.006]], "elements": ["Ta", "Ta", "Ta", "Ta", "B", "B", "B", "B", "Ta", "Ta", "Ta", "Ta", "B", "B", "B", "B", "Ta", "Ta", "B", "B", "Ta", "Ta", "B", "B", "Ta", "Ta", "Ta", "Ta", "B", "B", "B", "B", "Ta", "Ta", "Ta", "Ta", "B", "B", "B", "B", "Ta", "Ta", "Ta", "Ta", "B", "B", "B", "B", "Ta", "Ta", "Ta", "Ta", "B", "B", "B", "B", "Ta", "Ta", "Ta", "Ta", "B", "B", "B", "B", "Al", "Al", "Al", "Al", "Al", "Al", "Al", "Ni", "Ni", "Ni", "Ni", "Ni", "Ni", "Ni", "Al", "Al", "Al", "Al", "Al", "Al", "Al", "Ni", "Ni", "Ni", "Ni", "Ni", "Ni", "Ni", "Al", "Al", "Al", "Al", "Al", "Al", "Al", "Ni", "Ni", "Ni", "Ni", "Ni", "Ni", "Ni", "Al", "Al", "Al", "Al", "Al", "Al", "Al", "Ni", "Ni", "Ni", "Ni", "Ni", "Ni", "Ni"], "positions_angstrom": [[-3.892, 5.607, 5.518], [-8.434, 5.607, 5.518], [-1.621, 7.39, 5.521], [-6.163, 7.39, 5.521], [-3.872, 8.063, 5.5], [-8.414, 8.063, 5.5], [-1.601, 4.934, 5.5], [-6.143, 4.934, 5.5], [-2.706, 1.223, 6.586], [-7.248, 1.223, 6.586], [-0.435, 3.11, 6.587], [-4.977, 3.11, 6.587], [-2.694, 3.743, 6.371], [-7.236, 3.743, 6.371], [-0.422, 0.589, 6.371], [-4.965, 0.589, 6.371], [-3.816, 7.393, 7.738], [-8.359, 7.393, 7.738], [-3.822, 4.866, 7.72], [-8.364, 4.866, 7.72], [-1.546, 5.606, 7.738], [-6.088, 5.606, 7.738], [-1.551, 8.133, 7.721], [-6.093, 8.133, 7.721], [-0.374, 1.262, 8.835], [-4.916, 1.262, 8.835], [-2.645, 3.072, 8.835], [-7.187, 3.072, 8.835], [-0.374, 3.812, 8.835], [-4.916, 3.812, 8.835], [-2.645, 0.522, 8.835], [-7.187, 0.522, 8.835], [-3.756, 5.599, 10.001], [-8.302, 5.6, 10.001], [-1.479, 7.407, 10.01], [-6.022, 7.41, 10.009], [-3.748, 8.136, 10.013], [-8.288, 8.14, 10.011], [-1.483, 4.862, 10.0], [-6.031, 4.862, 9.997], [-2.568, 1.256, 11.138], [-7.102, 1.26, 11.134], [-0.307, 3.074, 11.088], [-4.846, 3.064, 11.08], [-2.571, 3.806, 11.106], [-7.124, 3.81, 11.089], [-0.287, 0.522, 11.118], [-4.833, 0.521, 11.12], [-1.429, 5.578, 12.284], [-5.978, 5.566, 12.245], [-3.672, 7.421, 12.328], [-8.198, 7.438, 12.323], [-1.381, 8.17, 12.255], [-5.922, 8.16, 12.276], [-3.686, 4.844, 12.233], [-8.244, 4.872, 12.266], [-0.211, 1.319, 13.322], [-4.759, 1.268, 13.358], [-2.534, 3.094, 13.364], [-7.056, 3.145, 13.336], [-0.251, 3.754, 13.297], [-4.76, 3.76, 13.262], [-2.446, 0.55, 13.459], [-7.011, 0.58, 13.484], [-10.014, 9.216, 15.683], [-8.392, 5.675, 14.519], [-7.464, 10.437, 15.573], [-12.5, 7.822, 15.319], [-10.976, 5.071, 15.273], [-14.961, 7.224, 14.446], [-13.806, 11.863, 15.409], [-9.302, 11.978, 15.301], [-8.001, 8.062, 15.222], [-6.84, 4.286, 15.636], [-12.031, 10.241, 15.431], [-10.337, 7.385, 14.14], [-14.522, 9.256, 15.673], [-13.02, 5.528, 14.177], [-10.669, 11.163, 17.377], [-9.395, 7.289, 17.326], [-8.103, 12.362, 17.491], [-13.23, 9.926, 17.513], [-11.969, 6.174, 17.502], [-6.823, 8.541, 17.454], [-14.5, 5.035, 17.39], [-8.724, 9.86, 17.57], [-7.427, 6.143, 17.393], [-15.166, 11.176, 17.477], [-11.334, 8.623, 17.522], [-10.061, 4.888, 17.484], [-13.861, 7.467, 17.474], [-12.607, 12.384, 17.518], [-10.016, 9.27, 19.486], [-8.719, 5.556, 19.486], [-7.421, 10.508, 19.486], [-12.612, 8.032, 19.486], [-11.314, 4.318, 19.486], [-15.208, 6.794, 19.486], [-13.91, 11.746, 19.486], [-9.368, 11.746, 19.486], [-8.07, 8.032, 19.486], [-6.772, 4.318, 19.486], [-11.963, 10.508, 19.486], [-10.665, 6.794, 19.486], [-14.559, 9.27, 19.486], [-13.261, 5.556, 19.486], [-10.665, 11.127, 21.506], [-9.368, 7.413, 21.506], [-8.07, 12.365, 21.506], [-13.261, 9.889, 21.506], [-11.963, 6.175, 21.506], [-6.772, 8.651, 21.506], [-14.559, 4.937, 21.506], [-8.719, 9.889, 21.506], [-7.421, 6.175, 21.506], [-15.208, 11.127, 21.506], [-11.314, 8.651, 21.506], [-10.016, 4.937, 21.506], [-13.91, 7.413, 21.506], [-12.612, 12.365, 21.506]]}, "structure_relaxed_by_DFT": {"cell_angstrom": [[0.0, 8.666, 0.0], [-9.084, 0.0, 0.0], [0.0, 0.0, 27.006]], "elements": ["Ta", "Ta", "Ta", "Ta", "B", "B", "B", "B", "Ta", "Ta", "Ta", "Ta", "B", "B", "B", "B", "Ta", "Ta", "B", "B", "Ta", "Ta", "B", "B", "Ta", "Ta", "Ta", "Ta", "B", "B", "B", "B", "Ta", "Ta", "Ta", "Ta", "B", "B", "B", "B", "Ta", "Ta", "Ta", "Ta", "B", "B", "B", "B", "Ta", "Ta", "Ta", "Ta", "B", "B", "B", "B", "Ta", "Ta", "Ta", "Ta", "B", "B", "B", "B", "Al", "Al", "Al", "Al", "Al", "Al", "Al", "Ni", "Ni", "Ni", "Ni", "Ni", "Ni", "Ni", "Al", "Al", "Al", "Al", "Al", "Al", "Al", "Ni", "Ni", "Ni", "Ni", "Ni", "Ni", "Ni", "Al", "Al", "Al", "Al", "Al", "Al", "Al", "Ni", "Ni", "Ni", "Ni", "Ni", "Ni", "Ni", "Al", "Al", "Al", "Al", "Al", "Al", "Al", "Ni", "Ni", "Ni", "Ni", "Ni", "Ni", "Ni"], "positions_angstrom": [[-3.892, 5.607, 5.518], [-8.434, 5.607, 5.518], [-1.621, 7.39, 5.521], [-6.163, 7.39, 5.521], [-3.872, 8.063, 5.5], [-8.414, 8.063, 5.5], [-1.601, 4.934, 5.5], [-6.143, 4.934, 5.5], [-2.706, 1.223, 6.586], [-7.248, 1.223, 6.586], [-0.435, 3.11, 6.587], [-4.977, 3.11, 6.587], [-2.694, 3.743, 6.371], [-7.236, 3.743, 6.371], [-0.422, 0.589, 6.371], [-4.965, 0.589, 6.371], [-3.816, 7.393, 7.738], [-8.359, 7.393, 7.738], [-3.822, 4.866, 7.72], [-8.364, 4.866, 7.72], [-1.546, 5.606, 7.738], [-6.088, 5.606, 7.738], [-1.551, 8.133, 7.721], [-6.093, 8.133, 7.721], [-0.374, 1.262, 8.835], [-4.916, 1.262, 8.835], [-2.645, 3.072, 8.835], [-7.187, 3.072, 8.835], [-0.374, 3.812, 8.835], [-4.916, 3.812, 8.835], [-2.645, 0.522, 8.835], [-7.187, 0.522, 8.835], [-3.755, 5.6, 10.004], [-8.303, 5.599, 9.998], [-1.484, 7.403, 10.015], [-6.021, 7.402, 10.004], [-3.754, 8.14, 10.014], [-8.293, 8.141, 10.012], [-1.485, 4.861, 10.008], [-6.032, 4.856, 9.994], [-2.566, 1.27, 11.118], [-7.105, 1.264, 11.108], [-0.304, 3.069, 11.084], [-4.84, 3.061, 11.072], [-2.571, 3.803, 11.096], [-7.113, 3.809, 11.07], [-0.29, 0.521, 11.106], [-4.833, 0.517, 11.106], [-1.431, 5.58, 12.29], [-5.982, 5.568, 12.234], [-3.683, 7.421, 12.324], [-8.207, 7.438, 12.301], [-1.401, 8.179, 12.266], [-5.932, 8.153, 12.289], [-3.689, 4.839, 12.241], [-8.25, 4.877, 12.284], [-0.213, 1.323, 13.305], [-4.767, 1.27, 13.333], [-2.523, 3.082, 13.343], [-7.048, 3.128, 13.302], [-0.248, 3.776, 13.299], [-4.762, 3.769, 13.269], [-2.452, 0.536, 13.419], [-7.014, 0.57, 13.45], [-9.95, 9.218, 15.678], [-8.371, 5.678, 14.504], [-7.406, 10.433, 15.537], [-12.472, 7.819, 15.264], [-10.938, 5.071, 15.22], [-14.926, 7.176, 14.469], [-13.778, 11.826, 15.399], [-9.28, 11.952, 15.276], [-7.95, 8.079, 15.114], [-6.789, 4.303, 15.572], [-11.984, 10.201, 15.354], [-10.315, 7.381, 14.136], [-14.471, 9.227, 15.657], [-13.031, 5.504, 14.185], [-10.647, 11.163, 17.311], [-9.378, 7.266, 17.247], [-8.073, 12.369, 17.432], [-13.188, 9.936, 17.455], [-11.957, 6.163, 17.434], [-6.819, 8.532, 17.391], [-14.47, 5.036, 17.347], [-8.686, 9.897, 17.541], [-7.404, 6.137, 17.337], [-15.141, 11.187, 17.436], [-11.31, 8.596, 17.481], [-10.037, 4.876, 17.443], [-13.842, 7.478, 17.45], [-12.58, 12.38, 17.466], [-9.997, 9.275, 19.431], [-8.7, 5.561, 19.431], [-7.402, 10.513, 19.431], [-12.593, 8.037, 19.431], [-11.295, 4.322, 19.431], [-15.188, 6.799, 19.431], [-13.891, 11.751, 19.431], [-9.349, 11.751, 19.431], [-8.051, 8.037, 19.431], [-6.753, 4.323, 19.431], [-11.944, 10.513, 19.431], [-10.646, 6.799, 19.431], [-14.54, 9.275, 19.431], [-13.242, 5.561, 19.431], [-10.646, 11.132, 21.451], [-9.349, 7.418, 21.451], [-8.051, 12.37, 21.451], [-13.242, 9.894, 21.451], [-11.944, 6.18, 21.451], [-6.753, 8.656, 21.451], [-14.54, 4.942, 21.451], [-8.7, 9.894, 21.451], [-7.402, 6.18, 21.451], [-15.188, 11.132, 21.451], [-11.295, 8.656, 21.451], [-9.997, 4.942, 21.451], [-13.891, 7.418, 21.451], [-12.593, 12.37, 21.451]]}, "notes_on_the_results": {"warnings": ["The first layer has been pulled out of shape. For 2 of its 7 Ni, the nearest atom of the film's other layers is 3.25 to 3.49 Å away, against 2.48 Å as it was laid. Parting the film just behind that layer wasn't calculated.", "In every placing that PET-MAD tried, some atom left its layer, so this interface is not abrupt."]}, "run_times": ["search of a film's placings with PET-MAD (120 atoms): 70 s on 16 vCPUs (AMD EPYC).", "r²SCAN+rVV10 relaxation of a slab, 5 runs (56 to 120 atoms): 79 to 1,021 s each on 16 vCPUs (Intel Xeon)."]}